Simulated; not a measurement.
{"formula": "Rb3SnS3", "space_group": "C2/m", "property": "orbital make-up of the electronic states", "method": {"name": "r²SCAN+rVV10, with Löwdin's projections of the states", "program": "our DFT code", "known_error": "In our tests on 61 crystals, our DFT code and VASP agreed within 0.05 eV on a centre and 1 point on a share nine times in ten, but another choice of orbitals often changes a share by 10 to 60% of itself, and typically moves a centre by 0.1 eV, or by 0.3 for an early metal's d and 0.7 for a metal's p."}, "notes": ["Our DFT code projects the states on free atoms' orbitals, made orthogonal by Löwdin's method, and our own script averages over energy, so counts and shares are approximate.", "A shell's centre is the mean energy of the middle 80% of its filled states, over all its element's atoms, and its marks are the means around their 10% and 90% points. Its count includes its share of the bonds, so a formally empty shell has one too.", "Energies are from the valence-band top, and states are counted down to −17 eV. A shell may have gaps between its marks, so its centre is a mean and needn't be a level. Weight in a distant band can pull a mark far out, and the centre too.", "The shares of the highest filled and the lowest empty state are means over any states that are degenerate with them. Those within 0.3 eV can differ, since a flatter band nearby can outweigh that state.", "The rest of the states lies in shells that aren't named, such as most elements' outer s, or in no orbital, as between the atoms. Most metals' empty p shells aren't projected on, so their neighbours' counts and shares take in part of that weight.", "These states are calculated without spin–orbit coupling, which would split Rb 4p and Sn 5p.", "The remaining notes are on the crystal's structure and ground state.", "The gap in r²SCAN+rVV10 is typically 20 to 30% too narrow, by our tests."], "values": {"filled_shells": {"Rb 4p": {"electrons_per_atom": 6.0, "centre_eV": -10.71, "lower_mark_eV": -11.1, "upper_mark_eV": -10.4}, "Sn 5s": {"electrons_per_atom": 1.2, "centre_eV": -7.69, "lower_mark_eV": -12.6, "upper_mark_eV": -4.4}, "Sn 5p": {"electrons_per_atom": 2.2, "centre_eV": null, "lower_mark_eV": null, "upper_mark_eV": -1.6}, "S 3p": {"electrons_per_atom": 5.0, "centre_eV": -1.5, "lower_mark_eV": -3.5, "upper_mark_eV": -0.7}}, "shares_within_0.3_eV_of_the_valence_band_top_percent": {"S 3p": 76, "Sn 5p": 13, "Sn 5s": 5, "the rest": 6}, "shares_within_0.3_eV_of_the_conduction_band_bottom_percent": {"S 3p": 39, "Sn 5s": 34, "Sn 5p": 2, "the rest": 24}, "shares_of_the_highest_filled_state_percent": {"S 3p": 76, "Sn 5p": 13, "Sn 5s": 3, "the rest": 7}, "shares_of_the_lowest_empty_state_percent": {"S 3p": 34, "Sn 5s": 32, "Sn 5p": 2, "the rest": 33}}, "structure": {"cell": {"a": 9.146, "b": 12.93, "c": 8.651, "beta": 115.56}, "sites": [["Rb", "4e", 0.25, 0.25, 0], ["Rb", "4h", 0, 0.1658, 0.5], ["Rb", "4i", 0.2847, 0, 0.3159], ["Sn", "4i", 0.374, 0, 0.8347], ["S", "4i", 0.1184, 0, 0.8523], ["S", "8j", 0.099, 0.3477, 0.3093]], "relaxed_in": "r²SCAN+rVV10", "starting_structure": "a calculated one, made by putting other elements into a structure from the Materials Project or the Crystallography Open Database and relaxing it with the learned potential PET-OMat"}, "ground_state": {"method": "r²SCAN+rVV10", "program": "our DFT code", "energy_above_hull_meV_per_atom": 8, "magnetic_order": "none"}, "notes_on_the_results": {"notes": ["Part of Sn 5p lies far down, among the s bands, which pull its lower mark down to −11.8 eV, and can pull its centre too, which comes out at −4.62 eV, so neither is given as a value.", "The highest energy at which Rb 4p holds most of the states is −10.14 eV, and the next band begins 3.15 eV above that.", "The remaining notes are on the crystal's structure and ground state.", "The crystal lies 8 meV per atom above another structure of this formula, one built by analogy with a form of K₃SnTe₃, in space group P2_1/c."]}, "run_times": {"this_property": ["Our DFT code, r²SCAN+rVV10 single point with density of states (14 atoms, 4×4×4 k-mesh, 448-point k-mesh for the density of states): 79 s on 16 vCPUs (Intel Xeon)."]}}